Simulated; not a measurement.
{"formula": "Hg7InS6Cl5", "space_group": "P-1", "property": "relaxed structure and ground state", "method": {"name": "r²SCAN0", "program": "dft", "in_general": "The crystal is relaxed with density functional theory in a plane-wave PAW code, using r²SCAN0, a hybrid of r²SCAN with a quarter of exact exchange, with spin. DFT starts from a learned potential's guess (PET-MAD or PET-OMat) where that lies near the starting structure, and from the starting structure too where the guess goes far. A few collinear magnetic orders are tried wherever a moment survives, and the relaxation keeps the starting symmetry unless such an order lowers it. All this is at 0 K, for perfectly ordered crystals, without zero-point energy, spin–orbit coupling, a Hubbard U or long-range dispersion forces. Here r²SCAN relaxes each crystal first and searches its magnetic orders. r²SCAN0 then relaxes it again on a coarser k-mesh, and its energy is corrected to the usual mesh by the change that r²SCAN shows between the two. In HSE06, where we tested it, that leaves an error of about 2 meV per atom in an insulator, and up to 20 in a metal. Where both functionals give a crystal no moments and a gap of over 0.15 eV, and r²SCAN shows that the coarser mesh displaces its structure, that is corrected in the same way.", "caveats": ["r²SCAN0 is meant for wide gaps. In our tests, those that it put under 5 eV were 0.8 eV too wide on average."]}, "structure": {"cell": {"a": 7.469, "b": 10.66, "c": 13.899, "alpha": 109.69, "beta": 105.81, "gamma": 93.11}, "sites": [["Hg", "1a", 0, 0, 0], ["Hg", "1h", 0.5, 0.5, 0.5], ["Hg", "2i", 0.0249, 0.3908, 0.6634], ["Hg", "2i", 0.2219, 0.3731, 0.9434], ["Hg", "2i", 0.273, 0.115, 0.5673], ["Hg", "2i", 0.3131, 0.7158, 0.9425], ["Hg", "2i", 0.3764, 0.9587, 0.2265], ["Hg", "2i", 0.3758, 0.4556, 0.2288], ["In", "2i", 0.1127, 0.8575, 0.6763], ["S", "2i", 0.0529, 0.5011, 0.8519], ["S", "2i", 0.1294, 0.2806, 0.5127], ["S", "2i", 0.1342, 0.8375, 0.0635], ["S", "2i", 0.3583, 0.6145, 0.3899], ["S", "2i", 0.3686, 0.2754, 0.0697], ["S", "2i", 0.3879, 0.9307, 0.6067], ["Cl", "2i", 0.0274, 0.9298, 0.3252], ["Cl", "2i", 0.1401, 0.2062, 0.2517], ["Cl", "2i", 0.2467, 0.6426, 0.6644], ["Cl", "2i", 0.3195, 0.9667, 0.866], ["Cl", "2i", 0.4937, 0.3236, 0.8338]], "relaxed_in": "r²SCAN0", "starting_structure": "a measured one from the Crystallography Open Database", "before_relaxation": {"space_group": "P-1", "cell": {"a": 7.374, "b": 10.452, "c": 13.752, "alpha": 109.41, "beta": 105.26, "gamma": 93.75}, "sites": [["Hg", "1a", 0, 0, 0], ["Hg", "1h", 0.5, 0.5, 0.5], ["Hg", "2i", 0.0148, 0.3855, 0.6596], ["Hg", "2i", 0.2109, 0.3607, 0.9411], ["Hg", "2i", 0.2867, 0.1203, 0.5649], ["Hg", "2i", 0.3077, 0.7033, 0.9374], ["Hg", "2i", 0.3717, 0.9579, 0.2282], ["Hg", "2i", 0.3756, 0.4559, 0.2281], ["In", "2i", 0.1152, 0.8596, 0.675], ["S", "2i", 0.0421, 0.4943, 0.851], ["S", "2i", 0.1317, 0.2855, 0.5098], ["S", "2i", 0.1322, 0.8337, 0.0635], ["S", "2i", 0.3645, 0.6214, 0.3912], ["S", "2i", 0.3704, 0.2683, 0.071], ["S", "2i", 0.3945, 0.9292, 0.6024], ["Cl", "2i", 0.0248, 0.9227, 0.3256], ["Cl", "2i", 0.1414, 0.2077, 0.2518], ["Cl", "2i", 0.2512, 0.6418, 0.6649], ["Cl", "2i", 0.3202, 0.9719, 0.8652], ["Cl", "2i", 0.4873, 0.3219, 0.8307]]}}, "values": {"volume_Å3_per_atom": 26.04, "density_g_per_cm3": 6.34, "formation_energy_eV_per_atom": -0.658, "band_gap_eV": 3.48, "least_direct_gap_eV": 3.48, "magnetic_order": "none"}, "measured": ["Measured at an unlisted temperature: a = 7.374 Å, b = 10.452 Å, c = 13.752 Å, α = 109.41°, β = 105.26° and γ = 93.75° (Liu et al., Inorganic Chemistry, 2012; COD 4328966). The relaxed volume is 4.1% larger. In the measured cell, the relaxed fractional coordinates put every atom within 0.14 Å of its measured place."], "notes_on_the_results": {"notes": ["Relaxed Hg₇InS₆Cl₅: space group P-1, 38 atoms in the primitive cell, 26.04 Å³ per atom, 6.34 g/cm³", "Neighbours: Hg1 and Hg2 have 2 S at 2.34 to 2.35 Å (180° apart). Hg3 has 3 S (1 at 2.39, 1 at 2.43 and 1 at 2.75 Å, the nearest two 156° apart) and 1 Cl at 3.07 Å [HgS₃Cl, with angles of 83 to 156°; 1 more Cl at 3.48 Å]. Hg4 has 2 S at 2.36 and 2.38 Å (167° apart) and 1 Cl at 2.83 Å [HgS₂Cl, flat, with angles of 94, 98 and 167°]. Hg5 has 2 S at 2.35 and 2.36 Å (173° apart) and 2 Cl at 3.11 and 3.22 Å [HgS₂Cl₂, all to one side, with angles of 81 to 173°; 1 more Cl at 3.48 Å]. Hg6 has 3 S (1 at 2.43, 1 at 2.50 and 1 at 2.62 Å) and 2 Cl at 3.20 and 3.23 Å [1 more Cl at 3.56 Å]. Hg7 has 2 S at 2.36 and 2.37 Å (176° apart) and 4 Cl at 3.09 to 3.30 Å. Hg8 has 3 S (1 at 2.35, 1 at 2.38 and 1 at 3.21 Å, the nearest two 173° apart) and 3 Cl (1 at 2.97, 1 at 3.22 and 1 at 3.26 Å). In has 4 Cl at 2.49 to 2.55 Å and 2 S at 2.62 and 2.68 Å [InCl₄S₂ octahedron, angles 85 to 97°]. S1 has 4 Hg (3 at 2.36 to 2.62 and 1 at 3.21 Å). S2 and S6 have 2 Hg at 2.35 to 2.39 Å and 1 In at 2.62 to 2.68 Å. S3 and S5 have 3 Hg at 2.35 to 2.50 Å. S4 has 3 Hg (1 at 2.34, 1 at 2.35 and 1 at 2.75 Å, the nearest two 96° apart). Cl1 and Cl2 have 1 In at 2.53 to 2.55 Å and 3 Hg at 3.11 to 3.30 Å. Cl3 and Cl4 have 1 In at 2.49 to 2.52 Å and 2 Hg at 3.07 to 3.22 Å. Cl5 has 4 Hg at 2.83 to 3.23 Å. The shortest Hg–Hg distance is 3.48 Å and Hg–In 3.83 Å.", "Formation energy: −0.658 eV per atom, from bcc Hg (space group Im-3m; r²SCAN0 puts this form 18 meV per atom lower than α-Hg), tetragonal In (space group I4/mmm), orthorhombic S₈ (space group Fddd) and Cl₂ molecules.", "Magnetism: no moments.", "r²SCAN had relaxed the crystal to 26.19 Å³ per atom.", "Band gap (r²SCAN0): 3.48 eV, direct, at Γ. On this structure r²SCAN's gap is 1.95 eV, and direct. r²SCAN0 is meant for wide gaps. In our tests, those that it put under 5 eV were 0.8 eV too wide on average."]}, "run_times": {"this_calculation": ["The learned potential PET-MAD, first guess at the structure, which DFT may not use (38 atoms): 15 s on 4 vCPUs (AMD EPYC).", "r²SCAN single point, 3 runs (38 atoms): from 10 s (8 k-points) to 70 s (45 k-points) on 16 vCPUs, summing to 1.7 min.", "r²SCAN relaxation, 2 runs (38 atoms): 52 s (45 k-points, 2 steps) and 58 s (12 k-points, 9 steps) on 16 vCPUs.", "r²SCAN0 relaxation (38 atoms, 8 k-points, 6 steps): 7.3 min on 32 vCPUs (AMD EPYC).", "r²SCAN single point with band energies, 2 runs (38 atoms, 12 k-points): 28 s (bands at 15 k-points) and 2.2 min (bands at 73 k-points) on 16 vCPUs (Intel Xeon).", "r²SCAN0 single point (38 atoms, 6 k-points): 68 s on 32 vCPUs (Intel Xeon).", "Together these used 6.2 vCPU-hours."]}}